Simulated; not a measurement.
{"formula": "Sr4AgIn12", "space_group": "Im-3m", "property": "plasma frequency and Fermi velocity", "method": {"name": "r²SCAN", "program": "The DFT code and BoltzTraP2 26.3.1", "known_error": "In our tests on 28 metals, its plasma frequencies missed the measured ones by 13% in the median and were mostly too high, most of all in the magnets Fe and FeSn, at 1.7 and 2.6 times the measured."}, "notes": ["BoltzTraP2 interpolated the bands from 2360 irreducible k-points. The sums over the Fermi surface are at 300 K, without spin–orbit coupling. The plasma frequency is Drude's, unscreened. All electrons are taken to have one mean free path λ, which isn't calculated. Correlations that make electrons heavier are left out."], "structure": {"cell": {"a": 9.788}, "sites": [["Sr", "8c", 0.25, 0.25, 0.25], ["Ag", "2a", 0, 0, 0], ["In", "12d", 0.25, 0, 0.5], ["In", "12e", 0.294, 0, 0]], "relaxed_in": "r²SCAN", "starting_structure": "a calculated one from the Alexandria database"}, "values": {"plasma_frequency_eV": 4.46, "rms_fermi_velocity_1e5_m_per_s": 6.29, "resistivity_times_mean_free_path_1e-16_ohm_m2": 17.0}, "ground_state": {"method": "r²SCAN", "program": "dft", "energy_above_hull_meV_per_atom": 66, "magnetic_order": "none"}, "notes_on_the_results": {"notes": ["On their own k-mesh, these sums have 0.53 states per eV and atom at the Fermi level."]}, "run_times": {"this_property": ["r²SCAN single point with band energies (17 atoms, 5×5×5 k-mesh, bands at 16 k-points): 25 s on 4 vCPUs (AMD EPYC).", "r²SCAN single point with band energies, 13 runs (17 atoms, 5×5×5 k-mesh): from 10 s (bands at 29 k-points) to 2.0 min (bands at 1,180 k-points) on 16 vCPUs, summing to 11 min.", "BoltzTraP2, band interpolation and Boltzmann transport, 7 runs (17 atoms, 8 bands): from 4 s (16 irreducible k-points) to 76 s (2,360 irreducible k-points) on 4 vCPUs (AMD EPYC), summing to 2.1 min.", "Together these used 3.2 vCPU-hours."]}}